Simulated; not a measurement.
{"formula": "ScNbIr2Sb2", "space_group": "Pmn2_1", "property": "refractive index and optical absorption", "method": {"name": "r²SCAN by independent particles, moved to HSE06's gap, without excitons, local fields, phonons or spin–orbit coupling", "program": "dft", "known_error": "In our tests on 54 crystals with direct gaps over 1.2 eV, it missed the refractive index measured below the gap by 3% on average, while Abbe numbers were about a quarter too high, and absorption near the edge was often only half the measured."}, "notes": ["If p, d or f levels of Ir and Sb form a band edge, spin–orbit coupling mixes them, which can brighten a weak or forbidden transition, though not one that parity forbids, and can shrink the spread between polarisations.", "The onsets share the error of HSE06's gap. In our tests on nine compounds of Pd, Pt or Ir without moments, none an oxide, fluoride or chloride, HSE06 missed the measured gap by 0.3 eV on average, either way."], "caution": "Some of these results are doubtful; see the notes after them.", "values": {"refractive_index_at_long_wavelengths": 3.82, "electronic_permittivity": 14.6, "refractive_index_at_589_nm": 4.74, "refractive_index_at_589_nm_by_polarisation": {"along a": 4.75, "along b": 4.74, "along c": 4.74}, "birefringence_at_long_wavelengths": 0.016, "birefringence_at_589_nm": 0.012, "abbe_number": null, "onset_of_direct_absorption_at_1_per_μm_eV": 2.05, "onset_above_band_gap_eV": 1.01, "onset_of_direct_absorption_at_10_per_μm_eV": 2.36, "direct_absorption_at_589_nm_per_μm": 1.6, "efficiency_of_an_ideal_solar_cell_0.5_μm_thick_by_direct_absorption_percent": 10.2}, "structure": {"cell": {"a": 4.424, "b": 8.835, "c": 6.245}, "sites": [["Sc", "2a", 0, 0.1246, 0], ["Nb", "2a", 0, 0.6238, 0.0133], ["Ir", "2a", 0, 0.3851, 0.2717], ["Ir", "2a", 0, 0.8622, 0.2421], ["Sb", "2a", 0, 0.1197, 0.4971], ["Sb", "2a", 0, 0.6308, 0.5179]], "relaxed_in": "r²SCAN", "starting_structure": "a calculated one from the Open Quantum Materials Database"}, "ground_state": {"method": "r²SCAN", "program": "dft", "energy_above_hull_meV_per_atom": 0, "magnetic_order": "none"}, "notes_on_the_results": {"notes": ["Every transition is moved up by 0.45 eV, which makes the least direct gap 1.46 eV, as in HSE06. The band gap in HSE06 is 1.03 eV, and without phonons nothing is absorbed between the two.", "The transition across r²SCAN's least direct gap, at Γ, is forbidden or nearly so: its Kane energy 2|p|²/m is under 0.01 eV. The first transition at that point whose mean Kane energy is 1 eV or more lies 0.95 eV higher.", "Direct absorption that is under 1 per μm, but can still matter in a thick piece, begins at the least direct gap of 1.46 eV.", "Some polarisation reaches 1 per μm at 1.97 eV, and at 2.11 eV all of them do, a spread of 0.14 eV. By axis, it is first reached at 1.97 eV along a, 2.06 eV along b and 2.11 eV along c.", "Up to 8 eV, the mean ε₂, smoothed, has peaks of 24 at 3.3 eV and 17 at 5.1 eV.", "Light of 589 nm lies above the direct gap, so the index there is the real part of a complex one, which we haven't tested and which can change fast with the wavelength. The mean index rises by 0.8890 from 656 to 486 nm, for an Abbe number of 4.2, which doesn't count, since the crystal absorbs at or near those wavelengths.", "Sunlight (AM1.5G) offers 46.5 mA/cm² above the band gap of 1.03 eV, of which a film 500 nm thick on a mirror, with no reflection at its front, absorbs 15.5 by direct transitions. With only the radiative loss of a perfect absorber with that gap, a film's efficiency would be 10.2%. With so indirect a gap a real film also absorbs with a phonon's help, as silicon does, and could be far more efficient.", "Spin–orbit coupling, which is left out, narrows the least direct gap by 0.08 eV, and may move the onsets by as much.", "The remaining notes are on the crystal's structure and ground state.", "Without spin–orbit coupling, a narrow gap in r²SCAN of a compound of Sb, Te, Hg or Tl can be too wide as well as too narrow."]}, "run_times": {"this_property": ["HSE06 single point with band energies (12 atoms, 90 k-points, bands at 5 k-points): 2.0 min on 16 vCPUs (AMD EPYC).", "r²SCAN single point with independent-particle optics, 2 runs (12 atoms, 140 k-points): 1.7 min (1 k-point for the optics, 58 empty bands) and 16 min (88 empty bands) on 4 vCPUs (AMD EPYC).", "Together these used 1.7 vCPU-hours."]}}